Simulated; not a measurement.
{"formula": "Ba3N2", "space_group": "P-3m1", "property": "band gap", "method": {"name": "HSE06, without phonons or spin–orbit coupling", "program": "dft", "known_error": "In our tests HSE06 left no gap in two magnets that are measured to have one of about 1 eV or more."}, "notes": ["The calculation keeps the crystal's symmetry, so it could miss a gap that needs orbitals or charges to order, or atoms to pair."], "caution": "The crystal's structure or ground state is in some doubt; see the notes after the results.", "values": {"band_gap_eV": 0.0}, "structure": {"cell": {"a": 3.957, "c": 10.665}, "sites": [["Ba", "1a", 0, 0, 0], ["Ba", "2d", "1/3", "2/3", 0.2902], ["N", "2d", "1/3", "2/3", 0.8264]], "relaxed_in": "r²SCAN+rVV10", "starting_structure": "a calculated one from the Alexandria database"}, "ground_state": {"method": "r²SCAN+rVV10", "program": "dft", "energy_above_hull_meV_per_atom": 84, "band_gap_eV": 0.0, "magnetic_order": "ferromagnetic", "kind_of_order_is_decided_in_this_method": false}, "notes_on_the_results": {"notes": ["Neither spin has a gap at the Fermi level in HSE06.", "The remaining notes are on the crystal's structure and ground state.", "The magnetic order is undecided, since the lowest states are too close to rank with confidence. DFT often gives a metal weak moments that the real one lacks, so this one's may not be real."]}, "run_times": {"this_property": ["HSE06 single point with band energies (5 atoms, 144 k-points, bands at 4 k-points, spin-polarised): 44 s on 16 vCPUs (AMD EPYC)."]}}